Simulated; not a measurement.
{"material": "amorphous La₂O₃", "defect": "Ca in place of La", "method": "These results are calculated by density functional theory, in the hybrid HSE06 unless a key names another functional. The film is modelled by 6 periodic cells, with no surface, which were chosen from 9 for a low energy and a wide gap. First the learned potential PET-MAD-S 1.6 quenched them from the melt at about 400 K/ps, with springs to keep hot anions from pairing. r²SCAN then aged each by keeping whichever of over 100 local disturbances lowered it, and r²SCAN+rVV10 relaxed it to zero stress. Plain r²SCAN then relaxed its atoms once more. Each site is a random La atom of a cell. The film only relaxes about the defect, and isn't melted or annealed with it, so an impurity that was there during growth may be bonded otherwise. Our plane-wave PAW DFT code relaxed each charge at fixed volume and spin, first in r²SCAN (500 eV) from distorted starts and from the neighbouring charges' structures, and then in HSE06 (450 eV) from the best of those, at Γ. Spin–orbit coupling and zero-point motion are left out. Charged cells have Kumagai and Oba's correction, and vertical levels that of Gake et al., both in our own code, with the film's dielectric constants from perturbation theory in r²SCAN, at Γ in one to three of its cells.", "known_error": "In our tests, mostly on vacancies, H and main-group guests in oxides and nitrides, a site's thermodynamic level in HSE06 moved by 0.05 eV in VASP at the same structures (root mean square), by 0.2 in a cell four times as large, and by 0.2 with 60% more starts, which moved a mean of six sites by 0.1. Most hardly moved, and a few by 1 eV or more. Those starts moved HSE06's vertical levels by 0.4 eV, and formation energies in both HSE06 and r²SCAN by 0.2, apart from two sites in Si₃N₄. Where we compared them, HSE06's gaps of such cells lay from about 1.5 eV under measured ones (SiO₂ and AlN) to about 1 over (Nb₂O₅), so whether a level near an edge is in a real film's gap isn't settled.", "check_against_measurements": "In HSE06, eleven vertical levels in amorphous oxides were 0.9 eV from measured absorption, photoemission and detrapping energies (root mean square), which misses our bar of 0.6, though an absorption also has the attraction that these leave out. The error in a change was 1.2 eV, against 2.1 for predicting none. HSE06's thermodynamic levels in two silicate glasses failed against redox potentials in melts: under 80% of pairs were in order, and changes were worse than predicting none. A melt compensates each charge and these cells don't, and the errors follow the defect's charge, by about 1 eV for each unit.", "definitions": "A level is the Fermi level at which two relaxed charges are equal in energy, whatever barrier lies between them. A vertical level keeps the atoms of its first charge, and has no attraction between electron and hole. Each method's edges are its own highest filled and lowest empty levels of the same cell with nothing added. They can be tail states, and they and the film's own traps can lie on the miscoordinated atoms that a fast quench leaves. U is the level at which a charge gains an electron less that at which it loses one. It is given only at sites where every carrier is on or beside the defect, and the spin on the Ca changes in both steps with no bond between anions made or broken, so its mean needn't be the difference of the mean levels. A carrier counts as spread if under about half of it lies in a sphere of 15 atoms' volume. So small a cell can't hold a shallow, hydrogen-like state. A state with no unpaired electron is spin-restricted. Each method has its own state of each charge, which is the lowest that it found, except that one with a spread carrier has to be 0.7 eV lower to count, and one with a carrier trapped elsewhere 0.5 eV. Charges that weren't tried can be lower, as the film itself can trap further carriers. A bond is any contact within 0.45 Å of the covalent radii's sum that no third atom bridges at over 80°. Formation energies have the Fermi level at the method's own valence edge, and exchange atoms with fcc Ca and double hcp La. They leave out what the glass itself gained, where undoing the defect shows a gain. If the Ca held all the change, its formal valence would be the charge plus 3. An atom's spin or share is that in its Voronoi cell.", "charges_tried": ["0", "−1"], "site": "6 of 6", "place_angstrom": [5.88, 3.0, 1.33], "bonds_of_the_La_that_was_there_in_r2scan": "O at 2.26, O at 2.36, O at 2.43, O at 2.46, O at 2.56, O at 2.77, O at 2.87 Å", "the_host_cells_atoms_by_number_of_bonds_in_r2scan": {"La": {"5": 3, "6": 23, "7": 14, "8": 2}, "O": {"3": 3, "4": 44, "5": 16}}, "structure_before_relaxing_made_from_the_r2scan_host": {"lattice_angstrom": [[11.763, 0.133, 0.508], [0.148, 12.619, -0.641], [0.507, -0.644, 12.442]], "positions_angstrom": {"La1": [4.9, 6.65, 0.11], "La2": [3.25, 6.05, 3.95], "La3": [11.26, 0.66, 9.32], "La4": [10.27, 8.8, 2.62], "La5": [2.39, 3.33, 6.77], "La6": [8.41, 4.09, 10.87], "La7": [2.24, -0.14, 11.68], "La8": [8.56, 5.63, 2.0], "La9": [11.44, 1.19, 5.77], "La10": [11.15, 10.33, 11.17], "La11": [7.39, 9.09, 0.15], "La12": [10.57, 4.49, 8.13], "La13": [5.77, 4.69, 7.75], "La14": [5.37, 11.52, 13.13], "La15": [9.02, 0.75, 11.76], "La16": [10.83, 2.67, 1.48], "La17": [8.22, 11.24, 5.18], "La18": [4.63, 0.29, 8.05], "La19": [3.09, 0.0, 4.68], "La20": [10.42, 10.08, 7.62], "La21": [5.29, 2.91, 4.64], "La22": [7.67, 7.21, 9.2], "La23": [2.41, 2.78, 2.23], "La24": [2.46, 9.59, 0.31], "La25": [1.73, 9.49, 4.25], "La26": [8.2, 12.56, 1.99], "La27": [4.46, 2.84, 10.71], "La28": [0.79, 7.15, 7.1], "La29": [11.17, 6.83, 11.3], "La30": [8.42, 7.64, 5.76], "La31": [1.03, 3.37, 10.28], "La32": [7.15, 10.84, 9.11], "La33": [8.69, 2.94, 4.54], "La34": [11.38, 5.59, 4.7], "La35": [5.13, 8.79, 6.54], "La36": [3.19, 6.36, 9.71], "La37": [1.31, 6.09, 0.81], "La38": [11.7, 11.97, 2.15], "La39": [7.97, 1.79, 7.76], "La40": [2.54, 10.24, 7.99], "La41": [5.28, 9.07, 2.79], "O42": [1.47, 4.91, 2.9], "O43": [10.33, 1.34, 3.71], "O44": [7.55, 0.8, 4.77], "O45": [3.27, 7.17, 1.8], "O46": [4.41, 1.22, 3.04], "O47": [1.11, 7.24, 4.57], "O48": [9.79, 9.48, 5.41], "O49": [9.73, 9.42, 0.28], "O50": [0.74, 4.85, 6.16], "O51": [6.69, 0.79, 0.65], "O52": [1.86, 7.25, 11.5], "O53": [3.02, 7.94, 7.86], "O54": [6.02, 2.31, 9.01], "O55": [9.95, 2.95, 6.5], "O56": [3.56, 10.74, 2.41], "O57": [0.97, 1.09, 1.41], "O58": [6.95, 3.37, 6.25], "O59": [11.13, 8.57, 9.47], "O60": [6.77, 7.31, 1.73], "O61": [8.06, 9.31, 7.71], "O62": [3.36, 11.28, 6.01], "O63": [6.32, 3.8, 12.03], "O64": [1.75, 2.03, 4.67], "O65": [10.68, 6.77, 1.2], "O66": [4.11, 1.57, 6.24], "O67": [8.5, 3.43, 0.53], "O68": [10.13, 4.22, 3.13], "O69": [8.18, 4.81, 8.68], "O70": [12.67, 11.51, 9.62], "O71": [6.72, 9.39, 4.86], "O72": [3.74, 2.07, 0.28], "O73": [3.93, 10.87, 11.56], "O74": [0.88, 9.51, 6.49], "O75": [3.46, 4.86, 11.63], "O76": [0.66, 9.4, 2.09], "O77": [10.22, 12.44, 6.68], "O78": [3.91, 8.33, 4.59], "O79": [7.13, 3.88, 3.13], "O80": [4.99, 10.53, 8.24], "O81": [4.28, 4.15, 2.76], "O82": [9.38, 6.87, 3.82], "O83": [7.45, 9.13, 10.51], "O84": [1.0, 11.84, 3.81], "O85": [10.2, 6.61, 6.96], "O86": [9.74, 0.25, 0.97], "O87": [6.65, 10.83, 1.75], "O88": [8.63, 6.46, 11.32], "O89": [9.62, 11.54, 9.63], "O90": [4.85, 8.98, 0.29], "O91": [0.86, 3.81, 0.19], "O92": [3.5, 4.12, 8.79], "O93": [6.42, 6.92, 7.04], "O94": [0.72, 11.12, -0.45], "O95": [9.54, 11.03, 2.99], "O96": [9.22, 2.01, 9.71], "O97": [11.63, 1.48, 11.48], "O98": [3.16, 1.04, 9.76], "O99": [0.98, 5.73, 9.03], "O100": [10.74, 4.51, 10.67], "O101": [6.94, -0.33, 7.74], "O102": [5.66, 6.17, 9.94], "O103": [4.16, 4.63, 5.79], "O104": [12.28, 2.61, 8.56], "Ca105": [5.88, 3.0, 1.33]}}, "gap_in_hse06_ev": 4.62, "gap_in_r2scan_ev": 3.64, "levels": [{"charges": "0/−1", "above_valence_edge_in_hse06_ev": 0.65, "below_conduction_edge_in_hse06_ev": 3.98, "above_valence_edge_in_r2scan_ev": 0.1, "notes_on_hse06": ["Here the spin changes on the atoms beside the Ca, and hardly on the Ca itself."]}], "vertical_levels": [{"from_charge": "0", "to_charge": "−1", "above_valence_edge_in_hse06_ev": 2.21, "below_conduction_edge_in_hse06_ev": 2.42}], "states_in_hse06": [{"charge": "0", "unpaired_electrons": 1, "carriers": "on or beside the defect", "lowest_of_the_charges_tried_at_fermi_levels": "below 0.65 eV", "formation_energy_in_r2scan_ev": 3.08, "bonds_of_the_added_Ca": "O at 2.20, O at 2.31, O at 2.32, O at 2.38, O at 2.52 Å", "atoms_with_most_spin": [{"atom": "O81", "spin": 0.57, "from_the_added_atom_angstrom": 2.4, "bonds": "Ca at 2.38, La at 2.60, La at 2.65, La at 2.68, La at 2.91 Å"}, {"atom": "O79", "spin": 0.41, "from_the_added_atom_angstrom": 2.3, "bonds": "Ca at 2.31, La at 2.43, La at 2.48, La at 2.68 Å"}], "other_minima": [{"uncorrected_energy_over_this_in_hse06_ev": -0.43, "unpaired_electrons": 1, "carriers": "some trapped elsewhere in the film"}], "unpaired_electrons_tried_in_either_method": [1], "starts": {"HSE06": 4, "r²SCAN": 11}, "largest_force_ev_per_angstrom": 0.017, "relaxed_positions_of_atoms_that_moved_over_0.15_angstrom": {"La1": [4.89, 6.39, 0.53], "La2": [3.19, 6.12, 4.07], "La11": [7.28, 9.01, 0.05], "La14": [5.35, 11.67, 13.16], "O45": [3.2, 7.13, 1.95], "O46": [4.28, 1.32, 3.06], "O67": [8.69, 3.49, 0.53], "O79": [6.92, 3.88, 3.06], "O81": [4.56, 4.38, 2.61], "O83": [7.3, 9.04, 10.42], "O90": [4.82, 8.72, 0.33], "O93": [6.5, 6.89, 6.89], "O98": [3.28, 0.96, 9.8], "O102": [5.66, 6.11, 9.62]}}, {"charge": "−1", "unpaired_electrons": 0, "lowest_of_the_charges_tried_at_fermi_levels": "above 0.65 eV", "formation_energy_in_r2scan_ev": 3.17, "correction_included_in_hse06_ev": 0.15, "bonds_of_the_added_Ca": "O at 2.21, O at 2.31, O at 2.34, O at 2.46, O at 2.54, O at 2.75 Å", "unpaired_electrons_tried_in_either_method": [0], "starts": {"HSE06": 2, "r²SCAN": 8}, "largest_force_ev_per_angstrom": 0.027, "relaxed_positions_of_atoms_that_moved_over_0.15_angstrom": {"La1": [4.81, 6.28, 0.7], "La2": [3.09, 6.11, 4.03], "La4": [10.23, 8.77, 2.45], "La11": [7.21, 8.93, 0.02], "La14": [5.33, 11.69, 13.15], "La21": [5.26, 3.07, 4.52], "La22": [7.7, 7.13, 9.05], "La26": [8.19, 12.4, 1.9], "La33": [8.64, 2.78, 4.47], "O44": [7.57, 0.62, 4.65], "O45": [3.05, 7.23, 1.96], "O46": [4.31, 1.4, 3.03], "O49": [9.61, 9.4, 0.19], "O62": [3.27, 11.48, 6.05], "O67": [8.76, 3.5, 0.47], "O69": [8.18, 4.66, 8.64], "O79": [7.11, 3.76, 3.05], "O81": [4.27, 4.44, 2.54], "O83": [7.28, 9.0, 10.39], "O87": [6.57, 10.78, 1.56], "O88": [8.66, 6.44, 11.17], "O90": [4.8, 8.63, 0.35], "O93": [6.53, 6.86, 6.83], "O98": [3.32, 0.93, 9.79], "O102": [5.66, 6.14, 9.5]}}]}